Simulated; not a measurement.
{"formula": "CeNi4B", "space_group": "P6/mmm", "property": "magnetic moments under pressure", "method": {"name": "r²SCAN, from cells of slightly less and more volume with the shape and atoms relaxed, at 0 K", "program": "dft", "known_error": "In our tests of r²SCAN on three strongly magnetic metals, the net moment's fall with pressure was within 12% of the measured one in two of them, but three times too small in YFe₂, and in 29 crystals whose d ln m/d ln V was 1 or more, another meta-GGA found no magnetic order in half, and typically differed by a factor of two in the rest."}, "notes": ["The remaining notes are on the crystal's structure and ground state.", "A real form can lie above another if it is made at high pressure or temperature. DFT can also misrank two forms, as r²SCAN puts rutile above anatase, and hcp Co above bcc.", "r²SCAN leaves the 4f electron of trivalent Ce at the Fermi level, which can make an insulator a metal. A partly filled 4f shell has several states in r²SCAN, and a calculation can end in one that is up to 0.1 eV per atom above the lowest."], "caution": "The crystal's structure or ground state is in some doubt; see the notes after the results.", "structure": {"cell": {"a": 4.957, "c": 6.965}, "sites": [["Ce", "1a", 0, 0, 0], ["Ce", "1b", 0, 0, 0.5], ["Ni", "2c", "1/3", "2/3", 0], ["Ni", "6i", 0.5, 0, 0.2913], ["B", "2d", "1/3", "2/3", 0.5]], "relaxed_in": "r²SCAN", "starting_structure": "a calculated one from the Materials Project"}, "values": {"log_moment_slope_with_log_volume": 19.3, "hydrostatic_bulk_modulus_GPa": 168}, "ground_state": {"method": "r²SCAN", "program": "dft", "energy_above_hull_meV_per_atom": 8, "magnetic_order": "antiferromagnetic", "kind_of_order_is_decided_in_this_method": false}, "notes_on_the_results": {"notes": ["With 2% less and more volume (steps of 0.02 in ln V), and the shape and atoms relaxed, in the same magnetic order, the pressure changes by +3.52 and −3.21 GPa, which is a bulk modulus of 168 GPa. Each 1% of volume changes a by 0.36% and c by 0.28%.", "The integral of the spin density's size, which is 0.09 μB per atom, changes by −47.20% when squeezed and by +30.06% when stretched, so d ln m/d ln V is 19.32.", "The remaining notes are on the crystal's structure and ground state.", "The crystal lies 8 meV per atom above another structure of this formula, one built by analogy with a form of NdNi₄B, in space group Imma.", "The magnetic order is undecided, since the lowest states are too close to rank with confidence. DFT often gives a metal weak moments that the real one lacks, so this one's may not be real."]}, "run_times": {"this_property": ["r²SCAN relaxation in a fixed cell, 6 runs (24 atoms, 400 k-points, spin-polarised): from 81 s (1 step) to 2.6 min (3 steps) on 16 vCPUs (AMD EPYC), summing to 13 min."]}}